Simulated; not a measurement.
{"formula": "YBiO3", "space_group": "Pnma", "property": "point defect", "of": {"defect": "O vacancy", "site": ["O", "8d", 0.1798, 0.567, 0.6638]}, "method": {"name": "HSE06 supercell at one k-point, with the atoms held where r²SCAN left them after a search in PBEsol, and corrected for its size", "program": "VASP 6.6.1, with our DFT code for the band gap and the permittivities, and pydefect 0.10.1 for the correction", "known_error": "Seven anion vacancies' levels were 0.5 eV from measured ones on average."}, "notes": ["Only the nearest neighbours are listed, so longer bonds may be left out.", "In such a compound of Bi, HSE06's gap may be too wide as well as too narrow, and the levels' depths err with it.", "The remaining notes are on the crystal's structure and ground state.", "With spin–orbit coupling a gap in r²SCAN is usually too narrow, so it needn't be nearer the real one than the gap without."], "caution": "Some of these results are doubtful; see the notes after them.", "structure": {"cell": {"a": 6.233, "b": 8.395, "c": 5.755}, "sites": [["Y", "4a", 0, 0, 0], ["Bi", "4c", 0.0302, 0.25, 0.4875], ["O", "4c", 0.4486, 0.25, 0.6484], ["O", "8d", 0.1798, 0.567, 0.6638]], "relaxed_in": "r²SCAN", "starting_structure": "a calculated one from the Alexandria database"}, "values": {"host_band_gap_eV": 3.94, "stable_charges": [2, 0], "further_charges_may_be_stable": true, "transition_levels": [{"charges": "+2/0", "above_valence_band_eV": 2.06, "below_conduction_band_eV": 1.89}]}, "ground_state": {"method": "r²SCAN", "program": "our DFT code", "energy_above_hull_meV_per_atom": 53, "magnetic_order": "none"}, "notes_on_the_results": {"notes": ["Charges from +2 to −4 were calculated, in a supercell of 80 atoms whose images lie 11.5 Å apart. There, at one mean-value k-point, away from Γ, VASP relaxed 17 defect structures with PBEsol, and then, with r²SCAN, the best at each charge that the defect held. A relaxation stops, often at its first step in the second functional, once it is predicted to gain under 4 meV more in the first or 8 meV in the second, and that gain is counted. One that runs out of steps may have up to 50 meV left. The size correction (after Kumagai and Oba) uses a static permittivity of 22 to 39 by axis. Of two sites it is on the one that is lowest at a charge of +2, by 0.22 eV in PBEsol. Its other charges were started only there, and on another site its levels may differ.", "VASP then ran HSE06 on seven of the defect's structures and on the perfect cell, with the atoms held. Those are the states that were stable in r²SCAN or might become so, and the hybrid hasn't tested any other charge. The valence-band top is the perfect cell's highest level, moved by r²SCAN's step from its k-point to the true top, and the gap of 3.9 eV is HSE06's by our DFT code. These values leave out spin–orbit coupling, which narrows the ground state's gap by 0.40 eV.", "The study in r²SCAN has these doubts. A charge more negative than −2 would be unusual for this defect, and isn't counted. Whether a charge more negative than 0 is stable isn't known, since that turns on an energy that this method can't give. The hybrid ran only on its structures, so a level beside a charge of −4 isn't settled here either.", "As the Fermi level rises through the gap, the defect's charge seems to go from +2 to 0, then −4. (+2/0) lies 2.06 eV above the valence-band top and 1.89 eV below the conduction-band bottom. It takes more than one electron at once (negative U), and there the charge +1 lies 0.16 eV higher. (0/−4) isn't settled, and came out 2.49 eV above the valence-band top and 1.45 eV below the conduction-band bottom. It takes more than one electron at once (negative U), and there the charge −1 lies 0.71 eV higher, −2 lies 0.60 eV higher and −3 lies 0.54 eV higher.", "Counting from the valence-band top, the study from r²SCAN's energies, in the same gap, has (+2/0) at 2.01 eV; (0/−4) at 2.54 eV. Not all of that study's levels are settled.", "At a charge of +2, its nearest Bi (at first 2.20 Å away) moves about 0.45 Å outwards, and its 2 nearest Y (at first 2.28 to 2.31 Å away) move about 0.25 Å outwards. At a charge of 0, its nearest Bi (at first 2.20 Å away) moves about 0.35 Å inwards, and its 2 nearest Y (at first 2.28 to 2.31 Å away) move about 0.25 Å outwards. At a charge of −4, one Bi atom nearby moves 1.1 Å towards the site, and then has 1 O at 2.71 Å, 2 Y at 3.12 to 3.18 Å and 2 Bi at 3.19 to 3.24 Å, while one other Bi atom moves 0.6 Å towards the site.", "At a charge of −4 the defect has more electrons than its kind usually holds. The extra electrons may be trapped on the host's atoms beside it, and no run shows whether they would be lower if trapped far away.", "Another form of this crystal is 2 meV per atom lower, so this one may be unstable to a distortion that this supercell can't hold.", "The remaining notes are on the crystal's structure and ground state.", "Without spin–orbit coupling, a wide gap in r²SCAN of an oxide of Bi is typically within about 10% of the measured edge of absorption."]}, "run_times": {"this_property": ["Our DFT code, r²SCAN single point (20 atoms, 36 k-points): 16 s on 4 vCPUs (Intel Xeon).", "Our DFT code, HSE06 single point with band energies (20 atoms, 24 k-points, bands at 3 k-points): 76 s on 16 vCPUs (AMD EPYC).", "Our DFT code, r²SCAN single point with band energies (20 atoms, 64 k-points, bands at 4 k-points): 13 s on 4 vCPUs (AMD EPYC).", "Our DFT code, r²SCAN DFPT Γ-point phonons, permittivity and Born charges with their ground state (20 atoms, 36 k-points, further k-points of its own for the field's response): 62 s on 16 vCPUs (AMD EPYC).", "pydefect, finite-size charge corrections, 27 runs: 2 to 3 s each on 4 vCPUs, summing to 56 s.", "Its runs, timed or not, include those on the perfect crystal, and the semilocal search for the defect's structures."]}}